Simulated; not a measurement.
{"formula": "FrCeZnSe3", "space_group": "Cmcm", "property": "orbital make-up of the electronic states", "method": {"name": "r²SCAN+rVV10, with Löwdin's projections of the states", "program": "our DFT code", "known_error": "In our tests on 61 crystals, our DFT code and VASP agreed within 0.05 eV on a centre and 1 point on a share nine times in ten, but another choice of orbitals often changes a share by 10 to 60% of itself, and typically moves a centre by 0.1 eV, or by 0.3 for an early metal's d and 0.7 for a metal's p."}, "notes": ["Our DFT code projects the states on free atoms' orbitals, made orthogonal by Löwdin's method, and our own script averages over energy, so counts and shares are approximate.", "A shell's centre is the mean energy of the middle 80% of its filled states, over all its element's atoms, and its marks are the means around their 10% and 90% points. Its count includes its share of the bonds, so a formally empty shell has one too.", "In our tests against measurement (in arXiv:1505.05245 and arXiv:2007.11150), r²SCAN put the d states of Zn and Cd 1.6 to 3.2 eV too high.", "The shares of the highest filled and the lowest empty state are means over any states that are degenerate with them. Those within 0.3 eV can differ, since a flatter band nearby can outweigh that state.", "The rest of the states lies in shells that aren't named, such as most elements' outer s, or in no orbital, as between the atoms. At the lowest empty state it is so large that the named shells are a poor description. Most metals' empty p shells aren't projected on, so their neighbours' counts and shares take in part of that weight.", "The d shell of Ce is wide enough to take in part of the neighbours' states, so its weight in the filled states can be too high.", "These states are calculated without spin–orbit coupling, which would split Ce 4f and Se 4p.", "The remaining notes are on the crystal's structure and ground state.", "Nearly all the compounds of Fr from which the hull is built are copies of like elements' compounds, so a missing competing phase is likelier than usual.", "r²SCAN leaves the 4f electron of trivalent Ce at the Fermi level, which can make an insulator a metal. A partly filled 4f shell has several states in r²SCAN, and a calculation can end in one that is up to 0.1 eV per atom above the lowest.", "r²SCAN+rVV10 can choose the wrong magnetic order, or give one to a crystal that really has none."], "caution": "The crystal's structure or ground state is in some doubt; see the notes after the results.", "values": {"filled_shells": {"Ce 5d": {"electrons_per_atom": 1.8, "centre_eV": null, "lower_mark_eV": null, "upper_mark_eV": -2.4}, "Ce 4f": {"electrons_per_atom": 1.3, "centre_eV": -0.28, "lower_mark_eV": -2.2, "upper_mark_eV": 0.0}, "Zn 3d": {"electrons_per_atom": 10.0, "centre_eV": -7.67, "lower_mark_eV": -7.8, "upper_mark_eV": -7.6}, "Se 4p": {"electrons_per_atom": 4.9, "centre_eV": -2.9, "lower_mark_eV": -4.8, "upper_mark_eV": -1.9}}, "shares_within_0.3_eV_of_the_valence_band_top_percent": {"Ce 4f": 99}, "shares_within_0.3_eV_of_the_conduction_band_bottom_percent": {"Ce 4f": 90, "Se 4p": 3, "Ce 5d": 3, "the rest": 4}, "shares_of_the_highest_filled_state_percent": {"Ce 4f": 100}, "shares_of_the_lowest_empty_state_percent": {"Ce 5d": 21, "Se 4p": 9, "the rest": 69}}, "structure": {"cell": {"a": 4.275, "b": 16.035, "c": 11.327}, "sites": [["Fr", "4c", 0, 0.2607, 0.25], ["Ce", "4a", 0, 0, 0], ["Zn", "4c", 0, 0.5409, 0.25], ["Se", "4c", 0, 0.9485, 0.25], ["Se", "8f", 0, 0.3803, 0.5666]], "relaxed_in": "r²SCAN+rVV10", "starting_structure": "a guess, made by putting other elements into another crystal's structure, with its cell estimated from like compounds, by learned potentials and a fit to DFT's volumes"}, "ground_state": {"method": "r²SCAN+rVV10", "program": "our DFT code", "energy_above_hull_meV_per_atom": 0, "magnetic_order": "antiferromagnetic"}, "notes_on_the_results": {"notes": ["Part of Ce 5d lies far down, among the s bands, which pull its lower mark down to −12.5 eV, and can pull its centre too, which comes out at −4.25 eV, so neither is given as a value.", "Energies are from the valence-band top, and states are counted down to −12 eV, or −17 for Ce 5d, Zn 3d and Se 4p. A shell may have gaps between its marks, so its centre is a mean and needn't be a level. Weight in a distant band can pull a mark far out, and the centre too.", "The remaining notes are on the crystal's structure and ground state.", "Beside the open 4f shell of trivalent Ce, the gap in r²SCAN+rVV10 usually opens at the 4f levels, and one of this size was typically a third of HSE06's in our tests."]}, "run_times": {"this_property": ["Our DFT code, r²SCAN+rVV10 single point with density of states (24 atoms, 3×3×3 k-mesh, 245-point k-mesh for the density of states, spin-polarised): 1.8 min on 16 vCPUs (AMD EPYC)."]}}